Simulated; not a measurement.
{"formula": "Mg2Rh5GaB2", "space_group": "P4/mbm", "property": "Seebeck coefficient against doping and temperature", "of": {"carriers": "holes"}, "method": {"name": "Boltzmann equation at a constant relaxation time, on r²SCAN's bands with spin–orbit coupling", "program": "The DFT code and BoltzTraP2 26.3.1", "known_error": "In our tests on six undoped semimetals at 300 K, it had the wrong sign in four, and missed the measured coefficients by 9 to 177 μV/K. In later tests with the DFT code on ScAs and WSi₂, whose bands overlap by over 1 eV, it had the right signs, and missed their small coefficients by up to 7 μV/K. Our only test on a doped crystal whose bands overlap by over 0.1 eV in r²SCAN was Cu₃SbSe₄, which is really a semiconductor, and there it missed measured coefficients by up to 340 μV/K. Our checks add no k-points between the lines that a note describes, so a value can occasionally be off by several times what they show, above all where many bands cross near an edge, as in a supercell."}, "notes": ["Each mass is that of one parabolic band with as many holes and the same conductivity or Seebeck coefficient. Those are of the holes alone, and count the undoped crystal's own among them.", "The values without an axis are for grains of all orientations side by side.", "While one sign of carrier conducts, the coefficient depends on how the relaxation time changes with energy, and not on its length. The second set of values has scattering in proportion to the density of states, which in doped crystals missed measurements by more, nearly always falling short, and sometimes had the wrong sign. Among undoped semimetals it had the measured sign in CoSi, NbP, NbAs, TaAs and ScAs, but on r²SCAN's bands not in Fe₂VAl.", "Doping only moves the Fermi level in the static crystal's bands, which is crude at 10²¹ per cm³. Phonon drag and polarons are left out, and whether the crystal can be so doped or so heated isn't calculated."], "caution": "Some of these results are doubtful; see the notes after them.", "structure": {"cell": {"a": 9.333, "c": 2.91}, "sites": [["Mg", "4g", 0.1758, 0.6758, 0], ["Rh", "2c", 0, 0.5, 0.5], ["Rh", "8j", 0.0711, 0.2152, 0.5], ["Ga", "2a", 0, 0, 0], ["B", "4g", 0.3736, 0.8736, 0]], "relaxed_in": "r²SCAN", "starting_structure": "a calculated one from the Materials Cloud three-dimensional crystals database, as copied in the data set Massive Atomic Diversity"}, "values": {"net_doping_per_cm3": [1e+18, 1e+19, 1e+20, 1e+21], "seebeck_coefficient_microvolt_per_K": {"300 K": [10, 10, 10, 9], "600 K": [18, 18, 18, 16], "900 K": [25, 25, 25, 22]}, "seebeck_coefficient_with_scattering_by_density_of_states_microvolt_per_K": {"300 K": [7, 8, 8, 9], "600 K": [12, 12, 12, 12], "900 K": [16, 16, 16, 14]}, "seebeck_coefficient_by_axis_microvolt_per_K": {"a": {"300 K": [5, 5, 5, 3], "600 K": [9, 9, 9, 5], "900 K": [12, 12, 11, 7]}, "c": {"300 K": [14, 14, 14, 13], "600 K": [24, 24, 24, 23], "900 K": [34, 34, 34, 32]}}, "conductivity_over_relaxation_time_1e18_per_ohm_m_s": {"300 K": [330, 330, 330, 350], "600 K": [330, 330, 330, 350], "900 K": [320, 320, 330, 340]}, "conductivity_over_relaxation_time_by_axis_1e18_per_ohm_m_s": {"a": {"300 K": [210, 210, 210, 210], "600 K": [200, 200, 200, 210], "900 K": [200, 200, 200, 200]}, "c": {"300 K": [570, 570, 570, 620], "600 K": [570, 580, 580, 620], "900 K": [580, 580, 580, 620]}}, "undoped_seebeck_coefficient_microvolt_per_K": {"300 K": 10, "600 K": 18, "900 K": 25}, "undoped_seebeck_coefficient_with_scattering_by_density_of_states_microvolt_per_K": {"300 K": 7, "600 K": 12, "900 K": 16}, "undoped_seebeck_coefficient_by_axis_microvolt_per_K": {"a": {"300 K": 5, "600 K": 9, "900 K": 12}, "c": {"300 K": 14, "600 K": 24, "900 K": 34}}, "undoped_conductivity_over_relaxation_time_1e18_per_ohm_m_s": {"300 K": 330, "600 K": 330, "900 K": 320}, "undoped_conductivity_over_relaxation_time_by_axis_1e18_per_ohm_m_s": {"a": {"300 K": 210, "600 K": 200, "900 K": 200}, "c": {"300 K": 570, "600 K": 570, "900 K": 580}}, "undoped_carriers_of_each_sign_per_cm3": {"300 K": 6.4e+21, "600 K": 6.5e+21, "900 K": 6.5e+21}, "fermi_level_below_the_valence_band_top_eV": {"300 K": [0.56, 0.56, 0.57, 0.61], "600 K": [0.56, 0.56, 0.57, 0.61], "900 K": [0.56, 0.56, 0.56, 0.61]}, "conductivity_mass_in_electron_masses": {"300 K": [0.82, 0.82, 0.83, 0.84], "600 K": [0.83, 0.83, 0.83, 0.85], "900 K": [0.84, 0.84, 0.84, 0.87]}, "seebeck_mass_in_electron_masses": {"300 K": [1.8, 1.8, 1.8, 1.7], "600 K": [1.6, 1.6, 1.6, 1.5], "900 K": [1.5, 1.5, 1.5, 1.4]}, "highest_power_factor_over_relaxation_time_1e10_W_per_m_K2_s": {"300 K": null, "600 K": 11, "900 K": 20}, "doping_at_that_power_factor_per_cm3": {"300 K": null, "600 K": 1e+17, "900 K": 1e+17}, "seebeck_coefficient_at_that_power_factor_microvolt_per_K": {"300 K": null, "600 K": 18, "900 K": 25}, "overlap_of_these_bands_eV": 1.47}, "ground_state": {"method": "r²SCAN", "program": "dft", "energy_above_hull_meV_per_atom": 0, "magnetic_order": "none"}, "notes_on_the_results": {"notes": ["The undoped crystal's own electrons and holes change the coefficient by 10 μV/K or more up to 10²¹ per cm³ at 300 K, up to 10²¹ at 600 K and up to 10²¹ at 900 K, and the second set's often at heavier doping and lower temperature too. Those values hang on the overlap, and on giving electrons and holes the same relaxation time. r²SCAN can close a real gap.", "The bands have an overlap of 1.47 eV, against an overlap of 1.43 eV without spin–orbit coupling. A narrow gap or an overlap can change much with the method, and these results with it.", "Within 0.3 eV of their top, the valence bands have maxima at a point near k = (0.42, 0.42, 0.4) (8 valleys), at Z (one valley, 0.05 eV lower), at Z (one valley, 0.15 eV lower) and at a point near k = (0.5, 0.5, 0.47) (2 valleys, shared by 2 bands, 0.22 eV lower). Here k is in the reciprocal axes of the conventional cell. Valleys with a barrier of under 15 meV between them count as one. Where two bands cross, the interpolation can make the crossing look like a valley.", "The sums count the calculated bands' states within 1.2 eV of the band edges, with BoltzTraP2's limit on the Fermi function's argument (fd._FD_XMAX) set to 60. For the second set, our script finds the mean squared velocity at each energy in bins of 0.005 meV, on up to eight randomly shifted k-meshes.", "BoltzTraP2 interpolated the bands from 1,579 k-points that symmetry leaves distinct, and misses further points in and around the overlap by about 5 meV. The crystal's lattice planes lie up to 9.3 Å apart, so each k-point near a band edge was put on a line of 12 across the zone, at right angles to those planes. As a check, the sums were repeated with lines of half as many, and on a coarser mesh of the interpolated bands, each time with other random shifts. That changes the given tables of Seebeck coefficients and conductivities by 3% or less, with a coefficient's size taken as at least 86 μV/K and at most 500. Any that it changes by over 5%, or doesn't give, is null, as is an axis's coefficient wherever its conductivity is. So is any mass or power factor that rests on one, or itself changes by over 10%, or whose best doping isn't settled.", "If the real crystal has a gap, even HSE06 may leave it too narrow or closed, since the structure was relaxed without one, which can move the bonds that set it.", "The undoped values hang on the overlap, and the coefficient above all on the assumption that electrons and holes have the same relaxation time.", "The highest power factor is sought among the dopings of 10¹⁷ to 10²¹ per cm³ that give the coefficient the carriers' own sign, and leave the Fermi level within 0.5 eV of the overlap. At 600 and 900 K it is still rising at one of those limits. At 600 and 900 K its coefficient is under 100 μV/K in size, so the carriers' own conduction of heat would leave a poor thermoelectric."]}, "run_times": {"this_property": ["r²SCAN+SOC single point with band energies, 6 runs (20 atoms, 224 k-points): from 40 s (bands at 27 k-points) to 89 s (bands at 126 k-points) on 16 vCPUs (AMD EPYC), summing to 7.5 min.", "r²SCAN+SOC single point with band energies, 6 runs (20 atoms, 224 k-points): from 2.2 min to 5.1 min (both of those: bands at 158 k-points) on 16 vCPUs (Intel Xeon), summing to 20 min.", "BoltzTraP2, band interpolation and Boltzmann transport, 3 runs (20 atoms, 30 bands): from 61 s (1,281 irreducible k-points) to 1.7 min (1,579 irreducible k-points) on 4 vCPUs (AMD EPYC), summing to 4.3 min.", "BoltzTraP2, band interpolation and search for valleys (20 atoms, 30 bands, 638 irreducible k-points): 11 s on 4 vCPUs (AMD EPYC).", "Together these used 7.8 vCPU-hours."]}}